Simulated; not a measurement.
{"formula": "LaMg7Al5", "space_group": "Imm2", "property": "electric field gradients and quadrupole couplings", "method": {"name": "r²SCAN", "program": "dft", "known_error": "In our tests on 74 crystals, 83 quadrupole couplings of various elements lay typically 10% from the measured ones, and within 25% four times in five, though small ones can be far off."}, "notes": ["The gradients are for atoms at rest. Vzz is the tensor's principal value of largest size. A coupling is the size of eQVzz/h, for the isotope's tabulated quadrupole moment Q (Stone, IAEA, INDC(NDS)-0833, 2021). A site's number counts its element's sites in the structure's order."], "caution": "Some of these results are doubtful; see the notes after them.", "values": {"sites": {"La": {"Vzz_1e21_V_per_m2": -2.55, "asymmetry": 0.25, "isotope": "139La", "quadrupole_coupling_size_MHz": 12.7, "highest_NQR_line_MHz": 2.7}, "Mg1": {"Vzz_1e21_V_per_m2": 0.68, "asymmetry": 0.37, "isotope": "25Mg", "quadrupole_coupling_size_MHz": 3.26, "highest_NQR_line_MHz": 0.953}, "Mg2": {"Vzz_1e21_V_per_m2": 0.25, "asymmetry": 0.59, "isotope": "25Mg", "quadrupole_coupling_size_MHz": 1.22, "highest_NQR_line_MHz": 0.347}, "Mg3": {"Vzz_1e21_V_per_m2": 0.66, "asymmetry": 0.2, "isotope": "25Mg", "quadrupole_coupling_size_MHz": 3.19, "highest_NQR_line_MHz": 0.949}, "Mg4": {"Vzz_1e21_V_per_m2": 0.74, "asymmetry": 0.13, "isotope": "25Mg", "quadrupole_coupling_size_MHz": 3.58, "highest_NQR_line_MHz": 1.07}, "Mg5": {"Vzz_1e21_V_per_m2": 0.46, "asymmetry": 0.49, "isotope": "25Mg", "quadrupole_coupling_size_MHz": 2.2, "highest_NQR_line_MHz": 0.632}, "Al1": {"Vzz_1e21_V_per_m2": -0.68, "asymmetry": 0.65, "Vzz_axis": "along a", "isotope": "27Al", "quadrupole_coupling_size_MHz": 2.41, "highest_NQR_line_MHz": 0.676}, "Al2": {"Vzz_1e21_V_per_m2": -0.55, "asymmetry": 0.41, "Vzz_axis": "at 41° to its shortest bond (to Al)", "isotope": "27Al", "quadrupole_coupling_size_MHz": 1.95, "highest_NQR_line_MHz": 0.566}}}, "structure": {"cell": {"a": 5.615, "b": 9.818, "c": 9.871}, "sites": [["La", "2a", 0, 0, 0], ["Mg", "2a", 0, 0, 0.3439], ["Mg", "2a", 0, 0, 0.6417], ["Mg", "2b", 0, 0.5, 0.2696], ["Mg", "4d", 0, 0.2897, 0.4904], ["Mg", "4d", 0, 0.3517, 0.9882], ["Al", "2b", 0, 0.5, 0.7066], ["Al", "8e", 0.2496, 0.2443, 0.2394]], "relaxed_in": "r²SCAN", "starting_structure": "a calculated one from the Alexandria database"}, "ground_state": {"method": "r²SCAN", "program": "dft", "energy_above_hull_meV_per_atom": 26, "magnetic_order": "none"}, "notes_on_the_results": {"notes": ["At Al2, a coarser mesh of k-points changes the gradient by 14%.", "By Löwdin's projections, Al1's p orbital along the axis of Vzz holds 0.90 electrons, and the two across it 0.90 each on average; Al2's p orbital along the axis of Vzz holds 1.01 electrons, and the two across it 1.00 each on average. These counts move charge from anions to cations, so they compare only between sites with like neighbours, and to about 0.03 electron. In our tests an imbalance of under 0.2 electron followed the gradient poorly.", "At La, Mg1, Mg2, Mg3, Mg4 and Mg5, a coarser mesh of k-points may change the gradient by up to a quarter, or by 0.04 × 10²¹ V/m² where it is small."]}, "run_times": {"this_property": ["r²SCAN single point with electric field gradients, 2 runs (13 atoms): 9 s (320 k-points) and 19 s (768 k-points) on 16 vCPUs (AMD EPYC).", "r²SCAN single point (13 atoms, 320 k-points): 14 s on 16 vCPUs (AMD EPYC).", "Together these used 11 vCPU-minutes."]}}